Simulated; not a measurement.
{"fragment": "cyclo[CH2CH2CH2CH2CH2]", "formula": "C5H10", "face": "Ir(111)", "about": "Part of a network of reactions for the thermal atomic layer deposition of Ir on itself. The slab was cut from the crystal at rev-vdW-DF2's lattice (a = 3.859 Å), and is 11.1 Å thick, with its lowest 67% of atoms held. In rev-vdW-DF2's tests of this slab with Cl, CO and an adatom, a finer k-mesh than the energies' moved an energy of adsorption by up to 0.02 eV (1.0%), a wider cell (where the site was the same) by 0.05 eV (2.3%), and more held layers by 0.06 eV (2.9%), where the percentages are of those energies' mean size.", "method": "Plane-wave PAW DFT. rev-vdW-DF2 made the structures and vibrations, from starts that learned potentials proposed, and r²SCAN+rVV10, optB88-vdW and RPBE are single points on those structures. optB88-vdW is close kin to rev-vdW-DF2, so their agreement shows little, and RPBE has no dispersion, so it binds large fragments too weakly. A star marks what is adsorbed. Each fragment is alone in its cell on a clean face, where a film that grows is crowded and rough. Energies are electronic, with no zero-point energy unless they say so. The slab is Ir96, with its lowest 64 atoms held, in a cell of 1.03 nm² by 30 Å, with a dipole correction. Its k-mesh is 2×2 shifted for structures and 3×3 shifted for energies, which are extrapolated from a Gaussian smearing of 0.2 eV. Each energy had a search for lower electronic states. rev-vdW-DF2's also tested for a magnet, and the other methods have spin only where it found one. Free molecules and solids were relaxed in rev-vdW-DF2 too, in cells and meshes of their own, and each method has one cutoff for them and the slab. Atoms count as bonded within 1.22 times the sum of their covalent radii plus 0.1 Å, and hollows of different stacking aren't told apart. Wavenumbers are with the slab held still, so by the reduced mass the stretch of a bond to one of its atoms is too low, by up to about half where that atom is much the lighter.", "search": "The learned potential PET-MAD relaxed 112 starts, which were made by docking it at random sites. It then tried 96 changes to the lowest. Another learned potential relaxed 144 more starts. DFT relaxed 5 of the proposed structures.", "known_errors": ["Against 9 binding energies of H, O and small molecules on Ru, Rh and Ir, derived from measurements, the mean absolute error was 0.33 eV (29% of the mean size) in rev-vdW-DF2, 0.49 (43%) in r²SCAN+rVV10, 0.33 (29%) in optB88-vdW and 0.29 (25%) in RPBE. In rev-vdW-DF2, all of them were too strong. RPBE's error is mostly that of NH₃ and two alkanes, which it binds too weakly or not at all. In rev-vdW-DF2, 7 differences between them of over 0.2 eV (0.61 on average) were 25% off, and 100% had the right sign. So rev-vdW-DF2 missed our pass mark (0.2 eV and 25%, with differences under 50% off and 85% right in sign). Trends between faces are barely tested. No measured case had a halogen, a precursor or a large ligand, or was on Mo or a compound.", "A random 75 early fragments were searched again, about three times as hard and from another seed. In rev-vdW-DF2 that found a state over 0.1 eV lower (3% of a mean formation energy) in 6 of them, by at most 0.8 eV. The larger ones among them had had about 50 to 65 starts on PET-MAD, where later ones have 112."], "adsorption_energy_eV": {"reaction": "cyclo[CH2CH2CH2CH2CH2](g) → cyclo[CH2CH2CH2CH2CH2]*", "rev-vdW-DF2": -0.63, "r²SCAN+rVV10": -0.81, "optB88-vdW": -0.7, "RPBE": 0.38, "range": "1.19 eV, 189% of their mean size (0.18 eV without RPBE)", "signs": "differ, but only by RPBE's"}, "formation_energy_eV": {"reaction": "5 CH4(g) → cyclo[CH2CH2CH2CH2CH2]* + 5 H2(g)", "rev-vdW-DF2": 2.83, "r²SCAN+rVV10": 3.12, "optB88-vdW": 2.78, "RPBE": 4.49, "range": "1.71 eV, 52% of their mean size (0.34 eV without RPBE)", "signs": "agree"}, "desorption": {"about": "Whole, by detailed balance with an ideal gas, assuming that every collision sticks with no barrier, on 15 sites a nm². It may react sooner. The adsorbate's atoms vibrate harmonically on a rigid slab, with imaginary modes and those under 50 cm⁻¹ raised to that, which understates the entropy of what is loosely bound.", "°C": [200, 300, 400], "rev-vdW-DF2_zero_point_change_on_adsorbing_eV": -0.08, "free_energy_of_adsorption_at_10_Pa_eV": {"rev-vdW-DF2": [0.51, 0.76, 1.0], "r²SCAN+rVV10": [0.34, 0.59, 0.83], "optB88-vdW": [0.45, 0.7, 0.94]}, "log10_rate_constant_per_s": {"rev-vdW-DF2": [9.5, 10.6, 11.4], "r²SCAN+rVV10": [7.6, 9.1, 10.1], "optB88-vdW": [8.8, 10.1, 10.9], "range": [1.9, 1.5, 1.3]}, "unbound_at_this_structure_or_too_weakly_bound_for_a_rate_in": ["RPBE"]}, "in_rev-vdW-DF2": {"bonded": "no bond to the slab", "bonds_to_the_slab_Å": "none, and the nearest contact is 2.15 Å", "own_bonds_Å": {"C1–C4": 1.53, "C4–C7": 1.53, "C7–C10": 1.54, "C1–C13": 1.54, "C10–C13": 1.54}, "bader_charge_e": 0.07, "bader_charges_e": {"C1": 0.04, "C4": 0.03, "C7": 0.04, "C10": 0.02, "C13": 0.02}, "work_function_eV": {"clean": 5.75, "with_it": 4.97}, "largest_move_of_a_slab_atom_Å": 0.02, "wavenumbers_cm-1": "42 52 76 96 106 115 169 285 528 605 699 788 830 878 883 897 914 946 1015 1030 1118 1141 1155 1172 1179 1225 1229 1260 1288 1296 1350 1368 1380 1418 1432 2514 2581 2586 2925 2928 2962 2963 2983 2992 2998", "structure_Å": "C1 0.00 0.00 3.65; H2 -0.73 -0.65 3.13; H3 -0.17 -0.12 4.73; C4 -0.14 1.47 3.28; H5 -1.02 1.98 3.69; H6 -0.25 1.55 2.16; C7 1.21 2.09 3.67; H8 1.22 2.28 4.76; H9 1.41 3.05 3.17; C10 2.23 1.00 3.30; H11 2.62 1.21 2.26; H12 3.12 0.99 3.94; C13 1.46 -0.34 3.29; H14 1.48 -0.78 2.25; H15 1.90 -1.11 3.93"}, "run_times": ["a search for a fragment's poses with the learned potential PET-MAD (111 atoms): 1,090 s on 16 vCPUs (AMD EPYC).", "relaxations with a learned potential, and not DFT (111 atoms): 17 s on one shared H100.", "rev-vdW-DF2 relaxation of a slab, 6 runs (96 to 111 atoms): 58 to 319 s each on 16 vCPUs (AMD EPYC).", "rev-vdW-DF2 single point on a slab, with a search for lower electronic states, 3 runs (96 to 111 atoms): 37 to 651 s each on 16 vCPUs (AMD EPYC).", "r²SCAN+rVV10 single point on a slab, with a search for lower electronic states, 2 runs (96 to 111 atoms): 276 to 311 s each on 16 vCPUs (AMD EPYC).", "optB88-vdW single point on a slab, with a search for lower electronic states, 2 runs (96 to 111 atoms): 70 to 115 s each on 16 vCPUs (AMD EPYC).", "RPBE single point on a slab, with a search for lower electronic states, 2 runs (96 to 111 atoms): 52 to 103 s each on 16 vCPUs (AMD EPYC).", "rev-vdW-DF2 force constants of an adsorbate by finite differences in the DFT code, 3 runs (111 atoms): 781 to 1,026 s each on 16 vCPUs (AMD EPYC)."]}